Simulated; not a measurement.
{"formula": "MgZnSe2", "space_group": "P3m1", "property": "point defect", "of": {"defect": "Mg on Zn's site"}, "method": {"name": "r²SCAN+rVV10 supercell at one k-point, searched from several starting structures in PBEsol, corrected for its size, and set against HSE06's band edges", "program": "VASP 6.6.1, with our DFT code for the band edges and the permittivity, and pydefect 0.10.1 for the correction"}, "notes": ["Charges from +2 to −2 were calculated, in a supercell of 48 atoms whose images lie 10.6 Å apart. There, at one mean-value k-point, away from Γ, VASP relaxed 15 defect structures with PBEsol, and then, with r²SCAN+rVV10, the best at each charge that the defect held. A relaxation stops, often at its first step in the second functional, once it is predicted to gain under 4 meV more in the first or 8 meV in the second, and that gain is counted. One that runs out of steps may have up to 50 meV left. The size correction (after Kumagai and Oba) uses a static permittivity of 8.0 to 8.1 by axis.", "An electron that might trap itself beside it wasn't sought. Only the nearest neighbours are listed, so longer bonds may be left out.", "The remaining notes are on the crystal's structure and ground state.", "The gap in r²SCAN+rVV10 is typically 20 to 30% too narrow, by our tests."], "caution": "Some of these results are doubtful; see the notes after them.", "structure": {"cell": {"a": 4.086, "c": 6.706}, "sites": [["Mg", "1a", 0, 0, 0], ["Zn", "1b", "1/3", "2/3", 0.4989], ["Se", "1a", 0, 0, 0.6157], ["Se", "1b", "1/3", "2/3", 0.1341]], "relaxed_in": "r²SCAN+rVV10", "starting_structure": "a calculated one from the Open Quantum Materials Database"}, "values": {"stable_charges": null, "transition_levels": null, "formation_energy_with_fermi_level_at_valence_band_top_eV": null, "formation_energy_with_fermi_level_in_mid_gap_eV": null}, "ground_state": {"method": "r²SCAN+rVV10", "program": "our DFT code", "energy_above_hull_meV_per_atom": 33, "magnetic_order": "none"}, "notes_on_the_results": {"notes": ["The band edges are HSE06's, by our DFT code, 2.8 eV apart. Aligned by the mean electrostatic potential, HSE06's valence-band top lies 0.33 eV below r²SCAN+rVV10's, and its conduction-band bottom 0.21 eV above r²SCAN+rVV10's, whose gap is 2.23 eV with the supercell's settings. Unless it is said below, a deep level stays put while those edges move, so its depth changes by that edge's shift.", "The defect's levels aren't settled, since at a charge of +2 the whole cell rearranged. Started from the same rearrangement, the perfect supercell gains nothing that matters in PBEsol, so the rearrangement is the defect's own, and reaches too far for this cell.", "The study goes on without counting those runs of the defect, so none of the numbers below is settled. That leaves no calculated state at a charge of +2, though one there may be stable. It may lie far lower, so any formation energy below may be far too high, and any charge beyond those that were calculated is a guess. The states that are counted give no level in the gap.", "At a charge of 0, it has 4 Se at 2.55 to 2.59 Å, where Zn had 4 Se at 2.45 to 2.49 Å.", "Formation energy, not settled: −0.05 eV with the Fermi level in mid-gap (−0.05 eV at the valence-band top and −0.05 eV at the conduction-band bottom), under the conditions of growth that favour the defect most, with chemical potentials, counted from the elements at 0 K, of −1.29 eV for Mg and 0.00 eV for Zn, in equilibrium with solid MgSe from the Materials Project and solid ZnSe from the Materials Project. Where the energy is below zero, the defect would form until it had moved the Fermi level. These energies put the crystal 33 meV per atom above its competing phases of other formulas, so it is taken as level with them, which narrows the chemical potentials' range or fixes them.", "At a charge of +2 at least one starting structure didn't settle, or rearranged the whole cell, and is left out.", "These further numbers aren't settled. A state at a charge of +2 isn't counted, since the whole cell rearranged. If it is counted, then by r²SCAN+rVV10's own states, at +2 and 0, the uncounted state at a charge of +2 misses being stable by 1.35 eV.", "The remaining notes are on the crystal's structure and ground state.", "Another structure of this formula, one from Alexandria in space group Pna2_1, lies 9 meV per atom below the crystal."], "on_the_method": {"known_error": "This sort of defect wasn't checked systematically, but donors' levels deeper than 0.1 eV were 0.4 eV from measured ones on average, and anion vacancies' 0.6 eV; formation energies were 0.5 eV off for Schottky and Frenkel pairs, nearly all in halides, and a like calculation of neutral oxygen vacancies was 0.8 eV off."}}, "run_times": {"this_property": ["Our DFT code, r²SCAN single point, 2 runs (4 atoms): 5 s (450 k-points) and 6 s (144 k-points) on 4 vCPUs (AMD EPYC).", "Our DFT code, r²SCAN single point with band energies, 2 runs (4 atoms, 144 k-points): 4 s (bands at 4 k-points) and 6 s (bands at 82 k-points) on 4 vCPUs (AMD EPYC).", "Our DFT code, HSE06 single point (4 atoms, 144 k-points): 14 s on 16 vCPUs (AMD EPYC).", "Our DFT code, r²SCAN single point with band energies (4 atoms, 240 k-points, bands at 4 k-points): 7 s on 4 vCPUs (AMD EPYC).", "Our DFT code, r²SCAN DFPT Γ-point phonons, permittivity and Born charges with their ground state (4 atoms, 196 k-points, further k-points of its own for the field's response): 58 s on 4 vCPUs (AMD EPYC).", "pydefect, finite-size charge corrections, 15 runs: 2 to 3 s each on 4 vCPUs (AMD EPYC), summing to 34 s.", "Its runs, timed or not, include those on the perfect crystal, and any on an element, but not those behind its hull of competing phases."]}}